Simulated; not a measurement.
{"formula": "Nb6Co16Si7", "space_group": "Fm-3m", "property": "relaxed structure and formation energy", "method": {"name": "r²SCAN", "program": "dft", "known_error": "On magnetic metals in our tests, it missed measured formation enthalpies by 0.08 eV per atom and volumes by 2% on average. Its competing phases and elements may have used one too. Put on one zero, their energies agreed within 0.13 meV per atom in nine of ten, but about one magnetic run in fifty ended in another state."}, "notes": ["A learned potential took the relaxation's first steps, and DFT finished it. No distortion of lower symmetry was looked for, except any that an order of spins or orbitals brings, so the crystal may be unstable against one.", "The hull is built from a list of measured and predicted phases of these elements, in the same method. Most of those were relaxed by a learned potential and then loosely by DFT, which in a few left the potential's cell as it was.", "In our tests the cohesive energies of 22 transition metals missed by 0.4 eV per atom on average, and a compound carries its elements' errors in proportion.", "The states at the Fermi level are averaged over about 0.1 eV.", "A label such as Co1 counts that element's sites, in the structure's order.", "The formation energy is relative to bcc Nb, ferromagnetic fcc Co (lower in r²SCAN than its usual form) and diamond Si.", "Our list of phases has no other structure of this formula, so none was compared.", "r²SCAN puts the magnetic metals Cr, Fe and Co too low in energy beside many of their compounds, so one that has been made can seem unstable, most of all where that element is among its competing phases. In our tests, the formation energies of CoSb, Co₂P, Zr₂Co, HfCo₂, FeGe, FeSi and Cr₃Si lay about 0.1 to 0.2 eV per atom above measured ones, but those of Pt's alloys with Cr or Fe (CrPt₃, FePt, FePt₃ and Fe₃Pt) lay about as far below.", "r²SCAN can give a metal moments that are too large, or that the real one lacks, and can choose the wrong order."], "structure": {"cell": {"a": 11.165}, "sites": [["Nb", "24e", 0.2952, 0, 0], ["Co", "32f", 0.1185, 0.1185, 0.1185], ["Co", "32f", 0.3289, 0.3289, 0.3289], ["Si", "4a", 0, 0, 0], ["Si", "24d", 0, 0.25, 0.25]], "relaxed_in": "r²SCAN", "before_relaxation": {"source": "a calculated one from the Materials Project", "space_group": "Fm-3m", "cell": {"a": 11.109}, "sites": [["Nb", "24e", 0.296, 0, 0], ["Co", "32f", 0.1187, 0.1187, 0.1187], ["Co", "32f", 0.3328, 0.3328, 0.3328], ["Si", "4a", 0, 0, 0], ["Si", "24d", 0, 0.25, 0.25]]}}, "values": {"formation_energy_eV_per_atom": -0.468, "energy_above_hull_meV_per_atom": 0, "cohesive_energy_eV_per_atom": 5.53, "band_gap_eV": 0.0, "states_at_fermi_level_per_eV_per_atom": 0.63, "unenhanced_sommerfeld_coefficient_mJ_per_K2_per_mol_of_atoms": 1.49, "density_g_per_cm3": 8.1, "volume_Å3_per_atom": 12.0, "magnetic_order": "antiferromagnetic", "kind_of_order_is_decided_in_this_method": true, "net_moment_μB_per_formula_unit": 0.0, "dimensions_of_bonding": 3, "is_polar": false, "nearest_neighbours_Å": {"Co–Si": 2.28, "Nb–Co": 2.72}, "neighbours": {"Nb": "8 Co (4 at 2.72 and 4 at 2.73 Å), 4 Si at 2.84 Å and 4 Nb at 3.23 Å", "Co1": "4 Si (1 at 2.29 and 3 at 2.46 Å), 6 Co (3 at 2.49 and 3 at 2.65 Å) and 3 Nb at 2.72 Å", "Co2": "3 Si at 2.28 Å, 6 Co at 2.49 Å and 3 Nb at 2.73 Å [icosahedron]", "Si1": "8 Co at 2.29 Å [cube]", "Si2": "8 Co (4 at 2.28 and 4 at 2.46 Å) and 4 Nb at 2.84 Å [icosahedron]"}, "shortest_distances_of_other_pairs_Å": {"Si–Si": 3.95}, "lowest_mixture_of_other_formulas": [{"formula": "NbCoSi", "space_group": "Pnma", "share_of_atoms": 0.621, "formation_energy_eV_per_atom": -0.69, "structure_is_from": "the Materials Project"}, {"formula": "Co", "share_of_atoms": 0.241}, {"formula": "Co3Si", "space_group": "Fm-3m", "share_of_atoms": 0.138, "formation_energy_eV_per_atom": -0.24, "structure_is_by_analogy": true}], "energy_above_that_mixture_meV_per_atom": -6}, "notes_on_the_results": {"notes": ["The relaxed crystal is itself among the listed phases, one from the Materials Project, and the Materials Project or the COD lists a sample in its space group."]}, "run_times": {"relaxation_and_ground_state": ["The learned potential PET-OMat, first guess at the structure, which DFT may not use (29 atoms): 14 s on 4 vCPUs (AMD EPYC).", "r²SCAN single point, 3 runs (29 atoms): from 15 s (5×5×5 k-mesh, light settings) to 24 s (3×3×3 k-mesh, spin-polarised) on 4 vCPUs (AMD EPYC), summing to 58 s.", "r²SCAN single point, 19 runs (spin-polarised): from 10 s to 2.9 min (both of those: 29 atoms, 5×5×5 k-mesh, light settings) on 16 vCPUs, summing to 20 min.", "r²SCAN relaxation, 7 runs: from 15 s (29 atoms, 5×5×5 k-mesh, 6 steps) to 4.1 min (58 atoms, 64 k-points, spin-polarised, 6 steps) on 16 vCPUs (AMD EPYC), summing to 12 min.", "r²SCAN single point, 35 runs (spin-polarised, light settings): from 30 s to 17 min (both of those: 29 atoms, 5×5×5 k-mesh) on 16 vCPUs (AMD EPYC), summing to 3.4 h.", "r²SCAN single point, 13 runs (spin-polarised, light settings): from 1.9 min to 21 min (both of those: 29 atoms, 5×5×5 k-mesh) on 32 vCPUs, summing to 1.7 h.", "r²SCAN single point, with its SCF unconverged, 8 runs (29 atoms, 5×5×5 k-mesh, spin-polarised, light settings): 5.0 to 11 min each on 16 vCPUs (AMD EPYC), summing to 66 min.", "r²SCAN relaxation, 4 runs (spin-polarised): from 16 min to 25 min (both of those: 58 atoms, 64 k-points, 6 steps) on 16 vCPUs (AMD EPYC), summing to 80 min.", "r²SCAN single point with band energies (29 atoms, 7×7×7 k-mesh, bands at 47 k-points, spin-polarised): 88 s on 16 vCPUs (AMD EPYC).", "Together these used 157 vCPU-hours."]}}